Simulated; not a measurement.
{"formula": "LaNiPd", "space_group": "P-6m2", "property": "Bader charges", "method": {"name": "r²SCAN, with Bader's analysis of the density", "program": "our DFT code", "known_error": "In our tests on over 100 crystals, our DFT code's and VASP's mean charges of an element differed by 0.01 e in the median, and by about 0.3 e at most, in perchlorates, where our DFT code's match a calculation with all the electrons."}, "notes": ["A Bader charge is not an oxidation state: in a salt it's usually smaller, and in an alloy it also counts how the atoms share the space.", "Our own script averages the atoms' charges, and gives any maximum of the density on a bond between two like atoms of a non-metal or metalloid to those atoms.", "Electrons between the atoms, as in an electride, count as an atom's unless the density has a maximum there."], "caution": "The crystal's structure or ground state is in some doubt; see the notes after the results.", "values": {"mean_charges_e": {"La": 1.55, "Ni": -0.52, "Pd": -1.03}, "mean_basin_volumes_Å3": {"La": 21.8, "Ni": 18.0, "Pd": 23.3}}, "structure": {"cell": {"a": 4.266, "c": 4}, "sites": [["La", "1a", 0, 0, 0], ["Ni", "1d", "1/3", "2/3", 0.5], ["Pd", "1f", "2/3", "1/3", 0.5]], "relaxed_in": "r²SCAN", "starting_structure": "a calculated one from the Alexandria database"}, "ground_state": {"method": "r²SCAN", "program": "our DFT code", "energy_above_hull_meV_per_atom": 99, "magnetic_order": "antiferromagnetic", "kind_of_order_is_decided_in_this_method": false}, "notes_on_the_results": {"notes": ["The remaining notes are on the crystal's structure and ground state.", "The magnetic order is undecided, since the lowest states are too close to rank with confidence. DFT often gives a metal weak moments that the real one lacks, so this one's may not be real."]}, "run_times": {"this_property": ["Our DFT code, r²SCAN single point with Bader charges (6 atoms, 2,304 k-points, spin-polarised): 18 s on 16 vCPUs (AMD EPYC)."]}}